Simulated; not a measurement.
{"material": "amorphous Ge₄₄Sb₂₅Se₃₁", "family": "infrared chalcogenide glasses", "design": {"base": "Ge", "second": "Se", "second_percent": 31, "third": "Sb", "third_percent": 25, "fourth": null, "fourth_percent": 0}, "nominal_atomic_percent": {"Ge": 44.0, "Sb": 25.0, "Se": 31.0}, "method": "One cell of this glass, which learned potentials quenched from the melt and DFT then relaxed. One cell's values scatter about the glass's. The melts were cooled under a load, which was chosen to bring six trial glasses near their measured densities. So fast a quench leaves more disorder than a real glass has, and the composition may really crystallise or unmix. VASP then calculated the cells in r²SCAN+rVV10 at one k-point, without spin. A cell counts as relaxed if no force is over 0.15 eV/Å. A learned potential proposes how the ions follow a strain or a field, and directions in which it slides are pinned. That can leave one cell's modulus a fifth too high. The moduli are Voigt's averages, an upper bound. Neighbours are counted within 0.4 Å of the sum of their covalent radii but not across four-membered rings, and their means are over the atoms. The mean bond length averages each kind of bond's median. The formation energy is from the elements' crystals and molecules, whose runs had their own cutoff and k-meshes, with no correction. The electrons' responses are plain r²SCAN's. The spectrum is of independent electrons on a finer mesh, with the empty bands raised by HSE06's shift. Tauc's line is fitted where α is 100,000 to 400,000 per cm. The index is at 1550 nm, from that spectrum alone. The index leaves out the defects' absorption, below the Tauc gap or under 0.25 eV in r²SCAN. A nearly gapless cell's index can be a fifth from the others'.", "check_against_measurements": {"summary": "Against measurements on chalcogenide films and glasses, this method's mean error, and its root-mean-square error in a change, were: density 3% low and 4% (32 cases, and 1 with no value); Young's modulus 14% low and 20% (32 cases); index 7% high and 11% (18 cases); dielectric constant κ 4% high and 24% (8 cases, and 2 with no value); Tauc gap 22% low and 29% (27 cases). Over amorphous materials of all sorts, they were 1% high and 2% for 50 bond lengths, and 1% high and 13% for 53 coordination numbers. Between like materials the Tauc gap did no better than predicting no change. There were too few cases to judge dielectric constant κ. No formation energy or thermal conductivity was compared.", "properties": {"density": {"bar": "met", "least_change_taken_as_resolved": "10%"}, "Young's modulus": {"bar": "missed, with an error in a change of 20%, against a bar of 13% and 44% for predicting no change", "least_change_taken_as_resolved": "22%"}, "refractive index": {"bar": "missed, with an error in a change of 11%, against a bar of 3.5% and 22% for predicting no change", "least_change_taken_as_resolved": "13%"}, "mean bond length": {"bar": "missed, with an error in a change of 2.7% among films, against a bar of 2% and 22% for predicting no change", "least_change_taken_as_resolved": "4%"}, "mean coordination number": {"bar": "missed, with an error in a change of 13% (15% among films), against a bar of 10% and 69% for predicting no change", "least_change_taken_as_resolved": "17%"}}, "failed": {"Tauc gap, between like materials": "an error in a change of 29%, against a bar of 9% and 24% for predicting no change"}}, "atoms_in_the_cell": {"Ge": 43, "Sb": 24, "Se": 30}, "density_g_per_cm3": 5.162, "youngs_modulus_gpa": 34.267, "mean_coordination": 3.175, "mean_bond_length_angstrom": 2.582, "formation_energy_ev_per_atom": 0.004, "bulk_modulus_gpa": 25.259, "shear_modulus_gpa": 13.45, "failures": [], "structure_from_the_learned_potential": {"cubic_cell_side_angstrom": 13.906, "positions_angstrom": {"Ge": [[1.435, 13.845, 5.536], [0.243, 4.149, 12.247], [12.153, 0.897, 12.487], [1.804, 2.156, 9.924], [8.229, 2.536, 12.357], [0.248, 5.892, 8.544], [4.691, 2.443, 12.176], [1.246, 2.244, 4.305], [0.225, 13.9, 1.622], [12.999, 11.744, 12.403], [2.016, 11.692, 4.387], [2.568, 3.642, 5.907], [6.306, 0.436, 9.842], [1.029, 3.567, 7.91], [11.593, 11.281, 0.56], [2.163, 9.864, 9.383], [7.406, 11.581, 7.143], [9.482, 1.998, 5.793], [5.417, 2.644, 0.671], [5.641, 7.075, 10.772], [13.878, 3.792, 0.769], [5.736, 10.903, 2.434], [0.389, 9.973, 11.15], [4.542, 11.6, 4.432], [8.216, 13.182, 0.349], [6.636, 3.451, 6.09], [2.287, 7.369, 8.681], [8.225, 12.814, 3.754], [2.975, 13.501, 7.529], [4.553, 2.077, 5.757], [9.343, 7.409, 11.637], [3.973, 11.253, 8.215], [2.623, 7.975, 6.324], [11.5, 3.396, 5.852], [13.019, 3.523, 3.972], [0.95, 11.605, 2.177], [12.468, 6.923, 6.986], [9.811, 13.419, 5.5], [0.657, 6.074, 1.234], [1.022, 9.7, 5.573], [8.992, 0.763, 2.185], [6.813, 7.385, 0.295], [12.404, 8.695, 10.143]], "Sb": [[0.301, 6.003, 3.838], [5.592, 12.768, 0.499], [1.985, 2.206, 1.697], [8.255, 10.224, 2.989], [9.009, 10.633, 0.199], [13.323, 13.407, 7.257], [3.124, 6.221, 0.151], [4.028, 4.316, 2.09], [7.923, 7.122, 4.509], [2.894, 4.429, 11.653], [6.246, 13.393, 5.504], [5.652, 9.641, 13.273], [10.967, 6.296, 2.582], [11.481, 13.513, 2.014], [4.702, 9.603, 6.208], [12.709, 8.302, 4.691], [12.783, 6.135, 10.867], [4.263, 5.531, 9.064], [10.078, 5.307, 10.098], [3.074, 5.984, 4.68], [3.847, 9.219, 1.554], [12.497, 7.431, 0.319], [7.351, 8.861, 6.914], [11.433, 3.543, 1.826]], "Se": [[13.016, 9.782, 1.813], [8.517, 0.209, 12.027], [11.072, 8.474, 8.175], [6.111, 11.626, 9.291], [8.07, 3.087, 4.192], [1.262, 13.663, 9.271], [2.591, 11.288, 0.517], [10.672, 9.443, 11.573], [9.175, 7.102, 0.19], [7.707, 3.281, 0.628], [0.365, 10.591, 7.701], [5.159, 0.811, 2.18], [10.6, 5.439, 6.635], [11.724, 12.986, 10.859], [4.039, 8.683, 11.467], [6.066, 6.856, 2.532], [6.281, 5.855, 6.238], [7.551, 8.5, 10.493], [0.94, 8.227, 12.556], [10.294, 3.634, 12.106], [8.2, 2.545, 7.734], [4.364, 0.223, 11.439], [13.312, 2.451, 10.813], [9.592, 12.444, 7.667], [12.805, 2.329, 7.555], [11.994, 12.899, 4.599], [6.552, 3.155, 10.737], [6.189, 5.675, 12.65], [0.482, 13.661, 13.095], [4.391, 1.445, 8.166]]}}, "structure_relaxed_by_dft": {"cubic_cell_side_angstrom": 13.936, "positions_angstrom": {"Ge": [[1.534, 13.885, 5.619], [13.921, 4.065, 12.168], [12.029, 0.595, 12.574], [1.808, 2.21, 9.903], [8.269, 2.59, 12.361], [0.091, 6.072, 8.377], [4.698, 2.528, 12.336], [1.275, 2.187, 4.303], [13.9, 13.906, 1.752], [13.063, 11.334, 12.667], [2.16, 11.821, 4.406], [2.444, 3.737, 5.925], [6.262, 0.527, 9.903], [0.913, 3.73, 7.927], [12.069, 9.951, 0.701], [2.457, 9.672, 9.741], [7.381, 11.685, 7.256], [9.574, 2.071, 5.878], [5.498, 2.814, 0.766], [5.281, 7.21, 10.896], [0.066, 3.797, 0.707], [5.848, 11.039, 2.556], [0.325, 9.845, 11.039], [4.629, 11.687, 4.549], [8.509, 13.448, 0.567], [6.684, 3.53, 6.107], [2.154, 7.44, 8.64], [8.284, 13.006, 3.898], [3.033, 13.482, 7.632], [4.522, 2.235, 5.83], [9.174, 7.289, 11.465], [3.933, 11.202, 8.329], [2.541, 8.018, 6.28], [11.586, 3.473, 5.759], [13.092, 3.377, 3.83], [1.342, 11.846, 2.11], [12.397, 7.196, 6.77], [9.827, 13.489, 5.747], [0.547, 6.169, 1.109], [1.022, 9.869, 5.527], [9.636, 0.734, 2.438], [6.919, 7.588, 0.292], [12.129, 8.756, 10.103]], "Sb": [[13.742, 6.101, 3.623], [5.903, 12.964, 0.66], [2.091, 2.189, 1.673], [8.335, 10.379, 3.239], [9.032, 10.766, 0.49], [13.468, 13.294, 7.348], [3.039, 6.383, 0.149], [3.962, 4.478, 2.132], [7.938, 7.245, 4.471], [2.717, 4.448, 11.823], [6.25, 13.526, 5.626], [6.453, 9.999, 13.184], [10.944, 5.933, 2.336], [11.512, 12.673, 2.353], [4.688, 9.636, 6.26], [12.783, 8.71, 4.499], [12.77, 6.209, 10.78], [3.904, 5.535, 9.338], [10.098, 5.291, 9.892], [2.564, 6.037, 4.55], [4.198, 9.554, 1.122], [12.277, 7.195, 0.038], [7.311, 8.93, 6.92], [11.55, 3.22, 1.616]], "Se": [[0.374, 9.65, 1.853], [8.654, 0.237, 12.148], [10.831, 8.454, 8.116], [6.081, 11.7, 9.387], [8.105, 3.032, 4.224], [1.377, 13.697, 9.404], [2.965, 11.729, 0.342], [10.296, 9.437, 11.474], [9.148, 6.873, 13.912], [7.844, 3.291, 0.64], [0.225, 10.725, 7.63], [5.176, 0.95, 2.258], [10.619, 5.61, 6.254], [11.642, 12.55, 11.152], [4.019, 9.154, 11.524], [6.122, 7.061, 2.54], [6.154, 5.888, 5.938], [7.332, 8.09, 10.096], [0.867, 7.761, 12.03], [10.351, 3.589, 11.851], [8.264, 2.707, 7.792], [4.392, 0.296, 11.612], [13.395, 2.134, 10.901], [9.499, 12.582, 7.944], [12.712, 2.581, 7.66], [11.974, 12.668, 4.985], [6.507, 3.233, 10.819], [5.916, 5.884, 12.78], [0.277, 13.438, 13.274], [4.344, 1.522, 8.231]]}}, "run_times": ["melt and quench on a learned NEP in LAMMPS, and an anneal on PET-MAD-S 1.6, 6 runs (97 to 103 atoms): 957 to 1,499 s each on 4 vCPUs (AMD EPYC).", "r²SCAN+rVV10 relaxation in VASP, 6 runs (97 to 103 atoms): 545 to 1,735 s each on 16 vCPUs (AMD EPYC).", "r²SCAN response to a field in VASP, with no result: 9,550 s on 16 vCPUs (AMD EPYC).", "r²SCAN+rVV10 elastic constants in VASP, 6 runs (97 to 103 atoms): 728 to 1,429 s each on 16 vCPUs (AMD EPYC).", "HSE06 levels in VASP, 4 runs (97 to 103 atoms): 127 to 262 s each on 16 vCPUs (AMD EPYC).", "r²SCAN optical spectrum in VASP, 4 runs (97 to 103 atoms): 606 to 827 s each on 16 vCPUs (AMD EPYC).", "r²SCAN response to a field in VASP, 3 runs (97 to 103 atoms): 1,941 to 5,435 s each on 16 vCPUs (AMD EPYC).", "r²SCAN+rVV10 force constants in VASP, 2 runs (97 to 103 atoms): 530 to 867 s each on 16 vCPUs (AMD EPYC)."]}